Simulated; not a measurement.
{"formula": "CoPuO4", "space_group": "Cmmm", "property": "magnetic ground state among collinear orders", "method": {"name": "r²SCAN+U (U = 2.3 eV on Co)", "program": "dft", "known_error": "On oxides and halides with a U in our tests, it told rightly whether a magnet has a net moment or is an antiferromagnet in 158 of 184, missed measured ordered moments by 0.3 μB on average, and gave an order to 10 of 11 that really have none."}, "notes": ["The moments are spins alone, and a site's is that within a sphere whose radius is about 0.4 of its atom's shortest bond.", "A label such as O1 counts that element's sites, in the structure's order.", "The values with spin–orbit coupling rest on a further run, with no atom moved and the spins started along c. All the others leave it out. A small change in an actinide's spin doesn't show that the coupling matters little.", "A partly filled 5f shell has several states in r²SCAN, and a calculation can end in one that is up to 0.1 eV per atom above the lowest, with another gap and another ranking of the magnetic orders.", "The moments on plutonium are the spins alone, without the orbital moment, which opposes the spin and is usually as large or larger. The real moments on plutonium, and their order, may be quite different, or they may vanish.", "r²SCAN puts the filled 5f levels of plutonium too high and the empty ones too low, which can close a gap."], "caution": "Some of these results are doubtful; see the notes after them.", "structure": {"cell": {"a": 6.461, "b": 6.522, "c": 3.455}, "sites": [["Co", "2a", 0, 0, 0], ["Pu", "2c", 0.5, 0, 0.5], ["O", "4h", 0.2041, 0, 0.5], ["O", "4i", 0, 0.3005, 0]], "relaxed_in": "r²SCAN+U (U = 2.3 eV on Co)", "starting_structure": "a calculated one from the Alexandria database"}, "values": {"magnetic_order": "antiferromagnetic", "kind_of_order_is_decided_in_this_method": true, "net_moment_μB_per_formula_unit": 0.0, "site_moments_μB": {"Co": [2.54, -2.54], "Pu": [2.08, -2.08], "O1": [0.1, -0.1], "O2": [0.14, -0.14]}, "with_spin_orbit": {"sizes_of_spin_moments_μB": {"Co": 2.53, "Pu": 1.9}}, "without_it_on_the_same_k_points": {"sizes_of_spin_moments_μB": {"Co": 2.53, "Pu": 2.07}}, "list_of_orders": [{"order": "the ground state's order (spins opposed in none of the Co–Co pairs at 3.45 Å, none of the Co–Pu pairs at 3.66 Å and all at 3.70 Å)", "energy_meV_per_magnetic_atom": -11.0}, {"order": "spins opposed in none of the Co–Co pairs at 3.45 Å, none of the Co–Pu pairs at 3.66 Å and half at 3.70 Å", "energy_meV_per_magnetic_atom": -5.3}, {"order": "parallel spins", "energy_meV_per_magnetic_atom": 0}, {"order": "spins opposed in all of the Co–Co pairs at 3.45 Å, half of the Co–Pu pairs at 3.66 Å and half at 3.70 Å", "energy_meV_per_magnetic_atom": 36}, {"order": "Co opposed to Pu (spins opposed in none of the Co–Co pairs at 3.45 Å, all of the Co–Pu pairs at 3.66 Å and all at 3.70 Å)", "energy_meV_per_magnetic_atom": 39}]}, "ground_state": {"method": "r²SCAN+U", "program": "dft", "energy_above_hull_meV_per_atom": 72}, "notes_on_the_results": {"notes": ["By their coarse meshes of k-points, the list's energies can be several meV off.", "Spins are parallel out to 3.66 Å, and opposed in all of the Co–Pu pairs at 3.69 Å and in all of the Co–Co pairs at 4.59 Å. The spins form alternating (010) layers, 3.3 Å apart.", "This is the lowest state found from ten collinear starts. The list's distances and energies, per Co or Pu atom, are from rougher runs with fewer k-points, on the structure relaxed from parallel spins. With the two compared states relaxed and with the full k-points, this state lies 11.6 meV per Co or Pu atom below parallel spins. The list leaves out further states, from +0.9 up.", "The electrons with a U may settle in several states, and this is the lowest that a search found in this cell.", "The crystal comes out as a metal with its U, which suits insulators: a U favours moments, and an order of charges or orbitals that would open a gap can be missed.", "Spin–orbit coupling takes the ground state's density of states at the Fermi level from 0.20 to 0.15 per eV per atom."]}}